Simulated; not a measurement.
{"formula": "La6Ni2Ga", "space_group": "Immm", "property": "relaxed structure and formation energy", "method": {"name": "r²SCAN", "program": "dft", "known_error": "On alloys and other crystals with few anions or none in our tests, it missed measured formation enthalpies by 0.05 eV per atom and volumes by 1.5% on average. Its competing phases and elements may have used any of our builds. Put on one zero, their energies agreed within 0.13 meV per atom in nine of ten, but about one magnetic run in fifty ended in another state."}, "notes": ["A learned potential took the relaxation's first steps, and DFT finished it. No distortion of lower symmetry was looked for, except any that an order of spins or orbitals brings, so the crystal may be unstable against one.", "The hull is built from a list of measured and predicted phases of these elements, in the same method. Most of those were relaxed by a learned potential and then loosely by DFT, which in a few left the potential's cell as it was.", "In our tests the cohesive energies of 22 transition metals missed by 0.4 eV per atom on average, and a compound carries its elements' errors in proportion.", "The states at the Fermi level are averaged over about 0.1 eV.", "A label such as La1 counts that element's sites, in the structure's order.", "The formation energy is relative to double hcp La, ferromagnetic fcc Ni and α-Ga.", "Our list of phases has no other structure of this formula, so none was compared."], "values": {"formation_energy_eV_per_atom": -0.295, "energy_above_hull_meV_per_atom": 15, "cohesive_energy_eV_per_atom": 4.26, "band_gap_eV": 0.0, "states_at_fermi_level_per_eV_per_atom": 0.77, "unenhanced_sommerfeld_coefficient_mJ_per_K2_per_mol_of_atoms": 1.8, "density_g_per_cm3": 6.56, "volume_Å3_per_atom": 28.69, "magnetic_order": "none", "dimensions_of_bonding": 3, "is_polar": false, "nearest_neighbours_Å": {"La–Ni": 2.6, "Ni–Ga": 2.99, "La–Ga": 3.13}, "neighbours": {"La1": "2 Ni at 2.60 and 3.49 Å, 2 Ga at 3.13 and 3.50 Å and 9 La at 3.69 to 4.01 Å", "La2": "3 Ni (1 at 2.76 and 2 at 3.30 Å), 10 La at 3.39 to 3.99 Å and 1 Ga at 3.40 Å", "La3": "3 Ni (2 at 2.97 and 1 at 3.05 Å), 2 Ga at 3.29 and 3.96 Å and 10 La at 3.48 to 3.99 Å", "Ni1": "8 La (2 at 2.60, 2 at 3.05 and 4 at 3.30 Å, the nearest two 136° apart) and 1 Ga at 2.99 Å", "Ni2": "8 La (2 at 2.76, 4 at 2.97 and 2 at 3.49 Å) and 1 Ni at 2.91 Å", "Ga1": "12 La (4 at 3.40, 4 at 3.50 and 4 at 3.96 Å) [icosahedron]", "Ga2": "2 Ni at 2.99 Å and 8 La (4 at 3.13 and 4 at 3.29 Å)"}, "lowest_mixture_of_other_formulas": [{"formula": "La7Ni3", "space_group": "P6_3mc", "share_of_atoms": 0.539, "formation_energy_eV_per_atom": -0.2, "structure_is_from": "the Materials Project"}, {"formula": "La5Ga3", "space_group": "P4/ncc", "share_of_atoms": 0.269, "formation_energy_eV_per_atom": -0.557, "structure_is_from": "the Materials Project"}, {"formula": "La12Ni6Ga", "space_group": "Im-3", "share_of_atoms": 0.192, "formation_energy_eV_per_atom": -0.27, "structure_is_from": "Alexandria"}], "energy_above_that_mixture_meV_per_atom": 15}, "structure": {"cell": {"a": 9.412, "b": 10.406, "c": 10.544}, "sites": [["La", "8l", 0, 0.3073, 0.2284], ["La", "8m", 0.1867, 0, 0.1608], ["La", "8n", 0.2961, 0.3326, 0], ["Ni", "4g", 0, 0.213, 0], ["Ni", "4i", 0, 0, 0.3621], ["Ga", "2b", 0, 0.5, 0.5], ["Ga", "2d", 0.5, 0, 0.5]], "relaxed_in": "r²SCAN", "before_relaxation": {"source": "a calculated one from the Alexandria database", "space_group": "Immm", "cell": {"a": 9.465, "b": 10.359, "c": 10.538}, "sites": [["La", "8l", 0, 0.3099, 0.2342], ["La", "8m", 0.1865, 0, 0.1626], ["La", "8n", 0.292, 0.3301, 0], ["Ni", "4g", 0, 0.2054, 0], ["Ni", "4i", 0, 0, 0.3684], ["Ga", "2b", 0, 0.5, 0.5], ["Ga", "2d", 0.5, 0, 0.5]]}}, "notes_on_the_results": {"notes": ["No lower state came from starting with parallel or opposed spins."]}, "run_times": {"relaxation_and_ground_state": ["The learned potential PET-OMat, first guess at the structure, which DFT may not use (18 atoms): 7 s on 4 vCPUs (AMD EPYC).", "r²SCAN single point, 2 runs (18 atoms): 21 s (72 k-points, light settings) and 48 s (3×3×3 k-mesh, spin-polarised) on 4 vCPUs (AMD EPYC).", "r²SCAN single point, 19 runs (18 atoms): from 14 s to 46 s (both of those: 72 k-points, spin-polarised, light settings) on 16 vCPUs, summing to 7.2 min.", "r²SCAN relaxation (18 atoms, 72 k-points, 7 steps): 28 s on 16 vCPUs (AMD EPYC).", "r²SCAN single point with band energies (18 atoms, 96 k-points, bands at 107 k-points): 44 s on 16 vCPUs (AMD EPYC).", "Together these used 2.3 vCPU-hours."]}}